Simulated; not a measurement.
{"formula": "Na2Te", "space_group": "Fm-3m", "property": "relaxed structure and ground state", "method": {"name": "revPBE+D3", "program": "dft", "in_general": "The crystal is relaxed with density functional theory in a plane-wave PAW code, using revPBE+D3, with spin. That is revPBE, a GGA functional, with the D3(BJ) correction for dispersion forces. DFT starts from a learned potential's guess (PET-MAD or PET-OMat) where that lies near the starting structure, and from the starting structure too where the guess goes far. A few collinear magnetic orders are tried wherever a moment survives, and the relaxation keeps the starting symmetry unless such an order lowers it. All this is at 0 K, for perfectly ordered crystals, without zero-point energy, spin–orbit coupling or a Hubbard U.", "caveats": ["Spin–orbit coupling, which is left out, may narrow this gap. In our tests on 257 tellurides, pooled over methods from PBE and r²SCAN to hybrids and G₀W₀, it took 0.2 eV off the gap in the median, and up to 0.6."]}, "values": {"volume_Å3_per_atom": 30.37, "density_g_per_cm3": 3.16, "formation_energy_eV_per_atom": -0.923, "band_gap_eV": 2.41, "least_direct_gap_eV": 2.41, "magnetic_order": "none"}, "structure": {"cell": {"a": 7.143}, "sites": [["Na", "8c", 0.25, 0.25, 0.25], ["Te", "4a", 0, 0, 0]], "relaxed_in": "revPBE+D3", "starting_structure": "a measured one from the Crystallography Open Database", "before_relaxation": {"space_group": "Fm-3m", "cell": {"a": 7.331}, "sites": [["Na", "8c", 0.25, 0.25, 0.25], ["Te", "4a", 0, 0, 0]]}}, "measured": ["Measured at an unlisted temperature: a = 7.331 Å (Klemm et al., Zeitschrift für anorganische und allgemeine Chemie 241, 281, 1939; COD 1538741). Cells that old were often given in kX units, and so may be 0.2% too short. The relaxed volume is 7.5% smaller."], "notes_on_the_results": {"notes": ["Relaxed Na₂Te: space group Fm-3m, 3 atoms in the primitive cell, 30.37 Å³ per atom, 3.16 g/cm³", "Neighbours: Na has 4 Te at 3.09 Å [NaTe₄ tetrahedron]. Te has 8 Na at 3.09 Å [TeNa₈ cube]. The shortest Na–Na distance is 3.57 Å.", "Formation energy: −0.923 eV per atom, from bcc Na (space group Im-3m) and trigonal Te (space group P3_121).", "Magnetism: no moments survive from a start with parallel spins.", "Band gap (revPBE+D3): 2.41 eV, direct, at Γ. Spin–orbit coupling, which is left out, may narrow this gap. In our tests on 257 tellurides, pooled over methods from PBE and r²SCAN to hybrids and G₀W₀, it took 0.2 eV off the gap in the median, and up to 0.6."]}, "run_times": {"this_calculation": ["The learned potential PET-MAD, first guess at the structure, which DFT may not use (3 atoms): 10 s on 4 vCPUs (AMD EPYC).", "revPBE+D3 single point, 2 runs (3 atoms): 1 s (5×5×5 k-mesh, spin-polarised) and 1 s (432 k-points) on 4 vCPUs (AMD EPYC).", "revPBE+D3 relaxation (3 atoms, 5×5×5 k-mesh, 5 steps): 2 s on 4 vCPUs (AMD EPYC).", "revPBE+D3 single point with band energies, 2 runs (3 atoms, 5×5×5 k-mesh): 1 s (bands at 2 k-points) and 2 s (bands at 29 k-points) on 4 vCPUs (AMD EPYC).", "s-dftd3, D3 dispersion energies at several volumes (3 atoms): 1 s on 4 vCPUs (AMD EPYC).", "Together these used 72 vCPU-seconds."]}}